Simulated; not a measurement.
{"formula": "Ca2Pd3AuAl4", "space_group": "P-4m2", "property": "orbital make-up of the electronic states", "method": {"name": "r²SCAN, with Löwdin's projections of the states", "program": "our DFT code", "known_error": "In our tests on 61 crystals, our DFT code and VASP agreed within 0.05 eV on a centre and 1 point on a share nine times in ten, but another choice of orbitals often changes a share by 10 to 60% of itself, and typically moves a centre by 0.1 eV, or by 0.3 for an early metal's d and 0.7 for a metal's p."}, "notes": ["Our DFT code projects the states on free atoms' orbitals, made orthogonal by Löwdin's method, and our own script averages over energy, so counts and shares are approximate.", "A shell's centre is the mean energy of the middle 80% of its filled states, over all its element's atoms, and its marks are the means around their 10% and 90% points. Its count includes its share of the bonds, so a formally empty shell has one too.", "Energies are from the Fermi level, and states are counted down to −12 eV, or −17 for Al 3p. A shell may have gaps between its marks, so its centre is a mean and needn't be a level. Weight in a distant band can pull a mark far out, and the centre too.", "Densities of states are of both spins, and are converged to about 5%, except beside narrow peaks and in dips. Those at the Fermi level are averaged over about 0.1 eV, so beside a steep edge they take in its tail.", "The rest of the states lies in shells that aren't named, such as most elements' outer s, or in no orbital, as between the atoms. Most metals' empty p shells aren't projected on, so their neighbours' counts and shares take in part of that weight.", "The empty d shell of Ca is projected on for the shares, and not for the counts.", "The d shell of Ca is wide enough to take in part of the neighbours' states, so its weight at the Fermi level can be too high.", "These states are calculated without spin–orbit coupling, which would split Au 5d."], "structure": {"cell": {"a": 4.391, "c": 9.985}, "sites": [["Ca", "2g", 0, 0.5, 0.2461], ["Pd", "1a", 0, 0, 0], ["Pd", "2g", 0, 0.5, 0.6265], ["Au", "1b", 0.5, 0.5, 0], ["Al", "1c", 0.5, 0.5, 0.5], ["Al", "1d", 0, 0, 0.5], ["Al", "2g", 0, 0.5, 0.8731]], "relaxed_in": "r²SCAN", "starting_structure": "a calculated one from the Alexandria database"}, "values": {"filled_shells": {"Pd 4d": {"electrons_per_atom": 9.4, "centre_eV": -3.72, "lower_mark_eV": -5.0, "upper_mark_eV": -2.6}, "Au 5d": {"electrons_per_atom": 9.6, "centre_eV": -5.64, "lower_mark_eV": -6.6, "upper_mark_eV": -4.0}, "Al 3p": {"electrons_per_atom": 2.3, "centre_eV": -2.95, "lower_mark_eV": -6.3, "upper_mark_eV": -0.4}}, "states_at_the_fermi_level_per_eV_per_atom": 0.47, "mean_states_per_eV_per_atom_in_ranges_from_the_fermi_level": {"−1.5 to 0 eV": 0.39, "−0.3 to 0 eV": 0.45, "0 to 0.3 eV": 0.49, "0 to 1.5 eV": 0.42}, "shares_at_the_fermi_level_percent": {"Al 3p": 49, "Ca 3d": 19, "Pd 4d": 13, "Au 5d": 2, "the rest": 17}, "states_at_the_fermi_level_per_eV_per_atom_of_its_element": {"Ca 3d": 0.46, "Pd 4d": 0.2, "Au 5d": 0.11, "Al 3p": 0.58}}, "ground_state": {"method": "r²SCAN", "program": "our DFT code", "energy_above_hull_meV_per_atom": 80, "magnetic_order": "none"}, "notes_on_the_results": {"notes": ["Within 1.5 eV of the Fermi level the density of states, per eV and atom and averaged over about 0.1 eV, is highest (0.50) at +0.20 eV. Within 1.5 eV of the Fermi level it is lowest (0.25) at −1.45 eV."]}, "run_times": {"this_property": ["Our DFT code, r²SCAN single point with density of states, 2 runs (10 atoms, 256 k-points, 1,575-point k-mesh for the density of states): 21 to 26 s each on 16 vCPUs (AMD EPYC).", "Of these, the runs added for the analysis of the shells (methods run: r²SCAN) used 5.6 vCPU-minutes.", "Of these, the runs added for the analysis of the Fermi level (methods run: r²SCAN) used 6.9 vCPU-minutes.", "A calculation may also rest on runs that weren't added for it."]}}